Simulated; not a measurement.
{"material": "amorphous SiO₂/largely crystalline HfO₂ with an oxide layer of Th, at 3.6×10¹⁴ cations/cm²", "family": "thinner and thicker dipole layers between amorphous silica and largely crystalline hafnia", "design": {"dopant": "Th", "codopant": null, "share": 50, "cations": 4}, "added_cations_1e14_per_cm2": {"Th": 3.63}, "method": "Learned potentials made this structure. NEP89 quenched the two films, and PET-MAD relaxed them, and then, with every mass set to 25 u, melted the middle of the stack at 5000 K, held it at 3200 K for 4.5 ps, cooled it to 1400 K in 9 ps and then to 100 K, and relaxed it. r²SCAN at 500 eV (PAW, Γ point, dipole correction) then relaxed it for up to 12 steps, towards 0.12 eV/Å. Atoms tagged 0 stayed where the potentials put them, and those tagged 2 moved as one body. The undoped stacks' and crystalline oxides' values were calculated beforehand in the DFT code, with the same PAW files. A threshold shift is the vacuum step of a blank, which is the same stack with a layer of HfO₂, less this stack's. The blank's layer has as many cations as this one. What HSE06 adds to the blank is taken from a blank with eight. No cell was tested for whether bonds still join the silica to the hafnia.", "check_against_measurements": "At this dose the method failed its check. With La, Al and Y, mean shifts from the blank were 0.165 V off, where predicting no shift gives 0.166, though the three came out in the measured order. From the stack with no layer, which wasn't the check's zero, they were 0.05 V off. The measured values were interpolated or scaled from other doses, and the other elements and quantities are unchecked at this one. No measured shift was compared for Th.", "limits": "There is no silicon channel, gate metal or fixed charge, and the layer was put at the interface by hand. The potentials have no explicit long-range electrostatics. PET-MAD's energies favour large dipoles more than r²SCAN's do, so it probably exaggerates differences between layers. The slab's free faces can set its gap. The melt's height is fixed by an assumed volume for each oxide, which the added thickness mostly repeats.", "note": "This is one small glass. Its step scatters from glass to glass by 0.6 to 1.2 V, depending on the layer, so only the mean of many is a prediction. A state's shares are as the DFT code divides it among the atoms, and another division would give other shares.", "zero_of_the_shifts": "The blank only adds HfO₂ to HfO₂, which should shift nothing, yet its vacuum step lies 0.21 ± 0.05 V from that of the stack with no layer, for an unknown cause. So the zero of these shifts is unsure by about that much, and those from the blank were mostly more negative than the measured ones.", "threshold_shift_of_all_cells_V": {"mean": -0.391, "standard_error": 0.071, "cells": 128, "mean_from_the_stack_with_no_layer": -0.178}, "r2SCAN": {"vacuum_step_hafnia_less_silica_eV": -0.957, "slab_gap_eV": 4.281, "highest_filled_state_shares": {"O": 0.95, "Si": 0.0, "Hf": 0.05, "Th": 0.0}, "lowest_empty_state_shares": {"O": 0.48, "Si": 0.02, "Hf": 0.23, "Th": 0.27}, "threshold_shift_V": -0.909, "largest_force_left_eV_per_angstrom": 0.049, "dopants": {"Th": {"effective_coordination_number": 5.24, "oxygen_bond_angstrom": 2.287, "share_of_its_oxygens_on_Si": 0.33, "share_of_its_oxygens_on_Hf": 0.67}}, "Si_O_Si_bridges": 42, "oxygens_on_one_Si": 12, "O_O_bonds": 0}, "structure_from_the_learned_potentials": {"cell_angstrom": [10.5, 10.5, 28.0], "elements": "O Si O O Si Si O O O O O Si O Si O Si O O Si O O O O Si Si O Si O Si O Si O O O Si Si O O Si O O O Si O Si O Si Si Si O O O Si Si O O O Si O O O O O O O Si O O O O O O O O O Hf Hf O O O O O O O O Hf O O O O O O O Hf O O O O O O Hf Hf O O O O Hf O Hf Hf O O O Hf Hf O O O O Hf O O O Hf O Hf O O O Hf Hf Hf O Hf O Hf O Hf Hf Hf Hf O O Hf O Th O Th O O O O O O Th Th", "tags": "100000110010011000101101101111001010101110010001001100001110001000001010212211122222122112221212211112211111122111121221112122222222221111221111111111111111", "positions_angstrom": [[8.9, 9.411, 9.568], [5.124, 1.172, 6.174], [5.323, 3.706, 8.512], [8.865, 1.651, 5.877], [7.66, 2.62, 6.396], [10.136, 1.412, 6.847], [0.262, 1.547, 15.015], [3.686, 0.237, 10.456], [8.237, 4.099, 6.144], [4.528, 6.225, 8.518], [2.467, 4.752, 15.152], [8.641, 9.618, 8.004], [7.549, 8.554, 5.152], [6.567, 5.3, 13.136], [8.402, 1.18, 18.262], [0.167, 6.698, 8.538], [8.772, 8.165, 7.302], [3.753, 8.69, 8.979], [2.807, 9.943, 9.359], [9.89, 0.076, 7.726], [9.208, 3.415, 10.366], [3.55, 2.54, 11.519], [0.75, 8.021, 7.742], [9.611, 7.564, 11.428], [10.287, 9.984, 10.311], [2.434, 0.303, 8.038], [6.633, 7.634, 11.307], [8.131, 7.111, 11.042], [2.511, 3.609, 10.898], [3.326, 4.523, 9.891], [5.025, 7.752, 8.563], [9.002, 6.321, 5.334], [5.872, 1.783, 10.243], [10.246, 2.674, 7.876], [6.988, 8.522, 17.138], [6.013, 2.256, 8.709], [9.966, 9.167, 11.693], [3.163, 4.462, 7.115], [10.337, 2.549, 9.565], [2.029, 4.563, 12.066], [6.736, 8.976, 12.201], [3.552, 1.296, 5.794], [1.809, 5.321, 6.813], [0.702, 7.748, 15.148], [9.44, 5.14, 6.362], [1.423, 5.681, 8.366], [2.34, 0.419, 6.428], [8.753, 3.426, 11.941], [8.935, 7.883, 5.694], [7.305, 10.165, 7.28], [1.334, 9.597, 9.982], [2.938, 8.433, 18.775], [4.047, 4.688, 8.507], [1.264, 8.144, 6.193], [5.156, 1.198, 7.812], [0.493, 4.634, 6.092], [6.043, 7.908, 9.814], [4.586, 1.351, 11.204], [10.121, 1.075, 10.225], [9.471, 5.82, 7.84], [0.996, 1.225, 6.022], [10.416, 8.448, 5.289], [9.941, 3.963, 12.914], [2.024, 6.709, 5.946], [6.22, 2.295, 5.684], [6.49, 9.203, 6.231], [7.465, 2.416, 8.0], [5.609, 8.139, 7.087], [10.481, 7.02, 10.131], [2.268, 9.375, 5.906], [1.323, 2.946, 10.02], [5.518, 10.246, 5.497], [4.398, 4.967, 22.798], [8.238, 8.588, 18.252], [6.883, 10.216, 21.03], [8.358, 3.216, 22.417], [9.733, 10.168, 18.71], [6.099, 9.974, 17.25], [5.681, 1.647, 19.032], [1.633, 3.213, 21.031], [4.4, 8.465, 22.794], [6.88, 3.217, 21.034], [9.605, 3.225, 20.83], [4.401, 1.466, 22.795], [3.169, 9.848, 16.71], [5.768, 4.967, 21.324], [4.358, 10.218, 20.837], [5.53, 3.433, 16.961], [5.559, 5.012, 19.083], [1.633, 6.713, 21.033], [1.958, 1.461, 22.845], [9.653, 1.468, 22.783], [8.077, 3.366, 17.098], [0.519, 4.963, 21.316], [3.209, 1.336, 18.61], [7.212, 8.467, 22.845], [1.957, 4.961, 22.846], [8.52, 6.291, 16.914], [5.426, 8.471, 19.275], [7.608, 5.928, 14.232], [9.556, 3.192, 18.675], [0.522, 8.462, 21.314], [4.354, 6.718, 20.839], [8.393, 1.969, 12.653], [3.098, 6.62, 16.966], [0.293, 4.879, 19.138], [4.141, 3.653, 15.292], [0.314, 3.341, 17.081], [4.198, 10.014, 18.579], [0.523, 1.462, 21.313], [7.213, 1.465, 22.844], [3.038, 5.009, 18.987], [5.284, 0.916, 12.584], [6.778, 1.557, 17.259], [4.196, 3.186, 18.733], [1.958, 8.464, 22.845], [0.232, 1.486, 19.171], [6.882, 6.716, 21.035], [1.635, 10.214, 21.028], [1.725, 5.016, 17.466], [5.441, 4.476, 13.975], [10.161, 5.227, 15.164], [9.651, 4.968, 22.79], [9.532, 6.719, 18.723], [9.653, 8.465, 22.785], [8.359, 6.714, 22.418], [4.353, 3.221, 20.839], [9.606, 6.717, 20.829], [7.211, 4.966, 22.848], [3.103, 3.212, 22.424], [8.359, 10.214, 22.415], [5.77, 1.465, 21.323], [9.609, 10.217, 20.829], [3.105, 10.212, 22.421], [0.095, 8.424, 19.3], [6.971, 5.091, 17.588], [8.262, 4.988, 19.062], [4.247, 6.822, 18.693], [3.105, 6.712, 22.424], [5.771, 8.466, 21.323], [1.768, 8.3, 16.84], [6.064, 7.084, 17.301], [0.492, 9.931, 17.175], [9.074, 7.001, 15.085], [7.742, 8.552, 15.652], [1.892, 1.33, 16.552], [0.588, 6.73, 17.5], [1.208, 5.738, 13.638], [7.405, 4.314, 12.127], [9.917, 6.956, 12.898], [2.994, 3.384, 17.108], [3.579, 1.866, 15.045], [7.335, 1.431, 15.303], [5.899, 6.46, 12.179], [9.345, 3.056, 14.999], [7.145, 0.245, 13.393]]}, "structure_after_r2SCAN": {"cell_angstrom": [10.5, 10.5, 28.0], "elements": "O Si O O Si Si O O O O O Si O Si O Si O O Si O O O O Si Si O Si O Si O Si O O O Si Si O O Si O O O Si O Si O Si Si Si O O O Si Si O O O Si O O O O O O O Si O O O O O O O O O Hf Hf O O O O O O O O Hf O O O O O O O Hf O O O O O O Hf Hf O O O O Hf O Hf Hf O O O Hf Hf O O O O Hf O O O Hf O Hf O O O Hf Hf Hf O Hf O Hf O Hf Hf Hf Hf O O Hf O Th O Th O O O O O O Th Th", "tags": "100000110010011000101101101111001010101110010001001100001110001000001010212211122222122112221212211112211111122111121221112122222222221111221111111111111111", "positions_angstrom": [[8.908, 9.405, 9.563], [5.124, 1.172, 6.174], [5.323, 3.706, 8.512], [8.865, 1.651, 5.877], [7.66, 2.62, 6.396], [10.136, 1.412, 6.847], [0.18, 1.547, 14.796], [3.705, 0.22, 10.452], [8.237, 4.099, 6.144], [4.528, 6.225, 8.518], [2.385, 4.806, 15.023], [8.641, 9.618, 8.004], [7.549, 8.554, 5.152], [6.499, 5.245, 13.004], [8.35, 1.217, 18.062], [0.167, 6.698, 8.538], [8.772, 8.165, 7.302], [3.753, 8.69, 8.979], [2.816, 9.944, 9.36], [9.89, 0.076, 7.726], [9.177, 3.428, 10.245], [3.635, 2.518, 11.479], [0.75, 8.021, 7.742], [9.544, 7.576, 11.35], [10.296, 9.996, 10.301], [2.434, 0.303, 8.038], [6.637, 7.586, 11.235], [8.115, 7.044, 10.885], [2.552, 3.567, 10.909], [3.304, 4.519, 9.881], [5.025, 7.752, 8.563], [9.002, 6.321, 5.334], [5.915, 1.742, 10.226], [10.246, 2.674, 7.876], [6.933, 8.555, 16.886], [6.013, 2.256, 8.709], [9.924, 9.172, 11.674], [3.163, 4.462, 7.115], [10.353, 2.553, 9.552], [2.096, 4.475, 12.122], [6.823, 8.873, 12.173], [3.552, 1.296, 5.794], [1.809, 5.321, 6.813], [0.73, 7.789, 14.925], [9.44, 5.14, 6.362], [1.423, 5.681, 8.366], [2.34, 0.419, 6.428], [8.707, 3.437, 11.809], [8.935, 7.883, 5.694], [7.305, 10.165, 7.28], [1.344, 9.595, 9.999], [2.894, 8.452, 18.568], [4.047, 4.688, 8.507], [1.264, 8.144, 6.193], [5.156, 1.198, 7.812], [0.493, 4.634, 6.092], [6.052, 7.96, 9.776], [4.647, 1.301, 11.204], [10.121, 1.078, 10.21], [9.471, 5.82, 7.84], [0.996, 1.225, 6.022], [10.416, 8.448, 5.289], [9.88, 4.042, 12.743], [2.024, 6.709, 5.946], [6.22, 2.295, 5.684], [6.49, 9.203, 6.231], [7.465, 2.416, 8.0], [5.609, 8.139, 7.087], [10.504, 7.034, 10.126], [2.268, 9.375, 5.906], [1.333, 2.926, 10.05], [5.518, 10.246, 5.497], [4.351, 4.98, 22.548], [8.19, 8.631, 17.986], [6.835, 10.228, 20.781], [8.31, 3.229, 22.168], [9.669, 10.186, 18.473], [6.051, 10.001, 16.99], [5.629, 1.647, 18.811], [1.585, 3.225, 20.782], [4.353, 8.477, 22.545], [6.832, 3.23, 20.785], [9.557, 3.237, 20.58], [4.353, 1.478, 22.545], [3.102, 9.877, 16.5], [5.72, 4.98, 21.075], [4.31, 10.231, 20.588], [5.454, 3.404, 16.721], [5.508, 5.028, 18.836], [1.585, 6.725, 20.784], [1.911, 1.473, 22.595], [9.605, 1.481, 22.534], [8.005, 3.391, 16.894], [0.472, 4.976, 21.067], [3.162, 1.34, 18.387], [7.165, 8.48, 22.596], [1.91, 4.973, 22.597], [8.462, 6.313, 16.71], [5.391, 8.491, 19.023], [7.54, 5.835, 14.123], [9.5, 3.207, 18.442], [0.475, 8.475, 21.065], [4.306, 6.731, 20.59], [8.4, 1.976, 12.516], [3.052, 6.666, 16.741], [0.24, 4.895, 18.891], [4.031, 3.633, 15.1], [0.235, 3.358, 16.832], [4.158, 10.036, 18.344], [0.475, 1.475, 21.064], [7.166, 1.478, 22.595], [2.994, 5.031, 18.732], [5.36, 0.802, 12.546], [6.732, 1.587, 17.05], [4.133, 3.19, 18.497], [1.911, 8.477, 22.596], [0.192, 1.499, 18.914], [6.834, 6.728, 20.786], [1.588, 10.226, 20.779], [1.679, 5.039, 17.207], [5.339, 4.45, 13.799], [10.177, 5.302, 14.977], [9.604, 4.981, 22.541], [9.488, 6.731, 18.485], [9.605, 8.477, 22.536], [8.311, 6.727, 22.169], [4.305, 3.234, 20.59], [9.558, 6.73, 20.58], [7.163, 4.978, 22.598], [3.056, 3.224, 22.174], [8.311, 10.227, 22.166], [5.722, 1.478, 21.074], [9.561, 10.229, 20.58], [3.057, 10.225, 22.172], [0.062, 8.442, 19.038], [6.921, 5.111, 17.366], [8.201, 5.011, 18.842], [4.204, 6.84, 18.448], [3.057, 6.725, 22.174], [5.723, 8.479, 21.073], [1.716, 8.331, 16.674], [6.021, 7.121, 17.043], [0.415, 9.959, 16.926], [9.025, 6.988, 14.881], [7.693, 8.591, 15.39], [1.79, 1.327, 16.341], [0.527, 6.74, 17.25], [1.24, 5.881, 13.496], [7.323, 4.274, 11.981], [9.784, 6.967, 12.822], [2.904, 3.36, 16.902], [3.408, 1.895, 14.79], [7.368, 1.444, 15.134], [5.849, 6.423, 12.057], [9.324, 3.12, 14.817], [7.279, 0.167, 13.318]]}, "run_times": ["melt and quench of 2 cells with the learned potential PET-MAD, 64 runs (156 atoms): 2,173 to 4,870 s each on 4 vCPUs (AMD EPYC, Intel Xeon).", "r²SCAN relaxation, 128 runs (156 atoms): 116 to 802 s each on 16 vCPUs (AMD EPYC, Intel Xeon).", "HSE06 single point, 4 runs (156 atoms): 356 to 681 s each on 16 vCPUs (AMD EPYC, Intel Xeon)."]}